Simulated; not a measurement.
{"formula": "SrZrO3", "space_group": "Pm-3m", "property": "Bader charges", "method": {"name": "r²SCAN, with Bader's analysis of the density", "program": "our DFT code", "known_error": "In our tests on over 100 crystals, our DFT code's and VASP's mean charges of an element differed by 0.01 e in the median, and by about 0.3 e at most, in perchlorates, where our DFT code's match a calculation with all the electrons."}, "notes": ["A Bader charge is not an oxidation state: in a salt it's usually smaller, and in an alloy it also counts how the atoms share the space.", "Our own script averages the atoms' charges, and gives any maximum of the density on a bond between two like atoms of a non-metal or metalloid to those atoms.", "The remaining notes are on the crystal's structure and ground state.", "The gap in r²SCAN is typically 20 to 30% too narrow, by our tests."], "values": {"mean_charges_e": {"Sr": 1.65, "Zr": 2.65, "O": -1.43}, "mean_basin_volumes_Å3": {"Sr": 17.6, "Zr": 9.6, "O": 14.7}}, "structure": {"cell": {"a": 4.147}, "sites": [["Sr", "1a", 0, 0, 0], ["Zr", "1b", 0.5, 0.5, 0.5], ["O", "3c", 0, 0.5, 0.5]], "relaxed_in": "r²SCAN", "starting_structure": "a calculated one from the Materials Project"}, "ground_state": {"method": "r²SCAN", "program": "our DFT code", "energy_above_hull_meV_per_atom": 51, "magnetic_order": "none"}, "notes_on_the_results": {"notes": ["The remaining notes are on the crystal's structure and ground state.", "The crystal lies 51 meV per atom above another structure of this formula, a measured one (COD 1528398) in space group Pnma."]}, "run_times": {"this_property": ["Our DFT code, r²SCAN single point with Bader charges (5 atoms, 9×9×9 k-mesh): 4 s on 4 vCPUs (Intel Xeon)."]}}